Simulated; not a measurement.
{"formula": "CaAgZnSn2", "space_group": "I-4m2", "property": "relaxed structure and formation energy", "method": {"name": "r²SCAN", "program": "dft", "known_error": "On alloys and other crystals with few anions or none in our tests, it missed measured formation enthalpies by 0.05 eV per atom and volumes by 1.5% on average. Its competing phases and elements may have used any of our builds. Put on one zero, their energies agreed within 0.13 meV per atom in nine of ten, but about one magnetic run in fifty ended in another state."}, "notes": ["A learned potential took the relaxation's first steps, and DFT finished it. No distortion of lower symmetry was looked for, except any that an order of spins or orbitals brings, so the crystal may be unstable against one.", "The values with spin–orbit coupling rest on a further run, with no atom moved. All the others leave it out.", "The hull is built from a list of measured and predicted phases of these elements, in the same method. Most of those were relaxed by a learned potential and then loosely by DFT, which in a few left the potential's cell as it was.", "In our tests the cohesive energies of 22 transition metals missed by 0.4 eV per atom on average, and a compound carries its elements' errors in proportion.", "The states at the Fermi level are averaged over about 0.1 eV.", "The formation energy is relative to fcc Ca, fcc Ag, hcp Zn and grey Sn.", "Our list of phases has no other structure of this formula, so none was compared.", "r²SCAN puts grey tin, the reference for Sn, about 0.1 eV per atom too far below white tin, the metal (against the real difference in Mehl et al., arXiv:2010.07168). So a metal's formation energy can be about 0.1 eV too high for each Sn atom, as our fit to measured intermetallics also finds, with a wide scatter. That changes its energy above the hull only where elemental Sn is a competing phase."], "structure": {"cell": {"a": 4.494, "c": 11.896}, "sites": [["Ca", "2a", 0, 0, 0], ["Ag", "2c", 0, 0.5, 0.25], ["Zn", "2d", 0, 0.5, 0.75], ["Sn", "4e", 0, 0, 0.3827]], "relaxed_in": "r²SCAN", "before_relaxation": {"source": "a calculated one from the Alexandria database", "space_group": "I-4m2", "cell": {"a": 4.533, "c": 11.994}, "sites": [["Ca", "2a", 0, 0, 0], ["Ag", "2c", 0, 0.5, 0.25], ["Zn", "2d", 0, 0.5, 0.75], ["Sn", "4e", 0, 0, 0.3826]]}}, "values": {"formation_energy_eV_per_atom": -0.308, "energy_above_hull_meV_per_atom": 48, "cohesive_energy_eV_per_atom": 2.9, "band_gap_eV": 0.0, "states_at_fermi_level_per_eV_per_atom": 0.2, "unenhanced_sommerfeld_coefficient_mJ_per_K2_per_mol_of_atoms": 0.48, "density_g_per_cm3": 6.23, "volume_Å3_per_atom": 24.03, "magnetic_order": "none", "formation_energy_with_spin_orbit_eV_per_atom": -0.309, "band_gap_with_spin_orbit_eV": 0.0, "states_at_fermi_level_with_spin_orbit_per_eV_per_atom": 0.2, "dimensions_of_bonding": 3, "is_polar": false, "nearest_neighbours_Å": {"Ag–Sn": 2.75, "Zn–Sn": 2.75, "Ca–Sn": 3.47}, "neighbours": {"Ca": "8 Sn at 3.47 Å, 4 Ag at 3.73 Å and 4 Zn at 3.73 Å", "Ag": "4 Sn at 2.75 Å, 4 Zn at 3.18 Å and 4 Ca at 3.73 Å", "Zn": "4 Sn at 2.75 Å, 4 Ag at 3.18 Å and 4 Ca at 3.73 Å", "Sn": "2 Ag at 2.75 Å, 2 Zn at 2.75 Å, 1 Sn at 2.79 Å and 4 Ca at 3.47 Å"}, "lowest_mixture_of_other_formulas": [{"formula": "CaZnSn", "space_group": "P6_3mc", "share_of_atoms": 0.4, "formation_energy_eV_per_atom": -0.59, "structure_is_from": "the Materials Project"}, {"formula": "Ag2Zn", "space_group": "P-62m", "share_of_atoms": 0.2, "formation_energy_eV_per_atom": -0.038, "structure_is_from": "Alexandria"}, {"formula": "CaAgSn", "space_group": "P-6m2", "share_of_atoms": 0.2, "formation_energy_eV_per_atom": -0.564, "structure_is_by_analogy": true}, {"formula": "Sn", "share_of_atoms": 0.2}], "energy_above_that_mixture_meV_per_atom": 48}, "notes_on_the_results": {"notes": ["No lower state came from starting with parallel spins."]}, "run_times": {"relaxation_and_ground_state": ["The learned potential PET-MAD, first guess at the structure, which DFT may not use (5 atoms): 14 s on 4 vCPUs (AMD EPYC).", "r²SCAN single point, 5 runs (5 atoms): from 6 s (256 k-points, light settings) to 11 s (864 k-points) on 4 vCPUs (AMD EPYC), summing to 40 s.", "r²SCAN relaxation (5 atoms, 400 k-points, 5 steps): 14 s on 4 vCPUs (AMD EPYC).", "r²SCAN single point with band energies (5 atoms, 400 k-points, bands at 172 k-points): 15 s on 4 vCPUs (AMD EPYC).", "r²SCAN single point with density of states (5 atoms, 147 k-points, 1,176-point k-mesh for the density of states): 8 s on 4 vCPUs (AMD EPYC).", "r²SCAN+SOC single point with density of states (5 atoms, 147 k-points, 1,176-point k-mesh for the density of states): 14 s on 16 vCPUs (AMD EPYC).", "Together these used 9.8 vCPU-minutes."]}}